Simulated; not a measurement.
{"formula": "BaEuCu2Se2F2", "space_group": "P4mm", "property": "magnetic ordering temperature, exchange couplings and magnons", "method": {"name": "r²SCAN+U (U = 5.4 eV on Eu) linear response, with a classical Monte Carlo", "program": "The DFT code and UppASD 6.0.2", "known_error": "It gave 0.5 to 2.9 times the measured one, and came within a quarter for none."}, "notes": ["These values belong to the calculated collinear order, which may well not be the real one, and another order would have others.", "The spins are turned slightly, with all the electrons free to relax, and the energy is mapped on E = −Σ J e·e over pairs of unit vectors, so a positive J favours parallel spins.", "The model leaves out anisotropy, which can hold a collinear order against a small gain.", "The Curie–Weiss temperature is much rougher than an ordering temperature, and can have the wrong sign where couplings compete.", "A coupling's neighbours are the number of such pairs that an atom of its first site has, on average.", "With the same couplings, quantum spins S would have mean-field and Curie–Weiss temperatures (S + 1)/S times as large as these classical ones.", "The model leaves out the spins' dipolar energy, which matters where they order at a few kelvin.", "With a U the couplings and magnons may still be too strong. Classical spins order too low, which can hide that in the temperature.", "The remaining notes are on the crystal's structure and ground state.", "r²SCAN can make the volume of a compound of divalent Eu 5% too small.", "r²SCAN puts europium's filled 4f states too high, so the real gap may be much wider than r²SCAN's.", "r²SCAN can choose the wrong magnetic order, or give one to a crystal that really has none."], "caution": "Some of these results are doubtful; see the notes after them.", "values": {"curie_temperature_K": null, "mean_field_temperature_K": null, "curie_weiss_temperature_K": -1.2, "model_keeps_the_order": false, "magnon_bandwidth_meV": null, "mean_spins_with_what_they_induce_μB": {"Eu": 7.0}, "chief_couplings": [{"pair": "Eu–Eu", "distance_Å": 4.12, "neighbours": 4, "J_meV": -0.09}]}, "structure": {"cell": {"a": 4.117, "c": 8.992}, "sites": [["Ba", "1a", 0, 0, 0], ["Eu", "1b", 0.5, 0.5, 0.3376], ["Cu", "2c", 0.5, 0, 0.655], ["Se", "1a", 0, 0, 0.4964], ["Se", "1b", 0.5, 0.5, 0.8181], ["F", "2c", 0.5, 0, 0.1816]], "relaxed_in": "r²SCAN", "starting_structure": "a calculated one from the Open Quantum Materials Database"}, "ground_state": {"method": "r²SCAN", "program": "dft", "energy_above_hull_meV_per_atom": 30, "magnetic_order": "ferromagnetic", "kind_of_order_is_decided_in_this_method": false}, "notes_on_the_results": {"notes": ["Europium's couplings are weak, so they can be sensitive to the PAW data, to the U, and to the orbitals on which that acts, which here are orthogonalised pseudo-atomic ones.", "In this calculation it is an insulator.", "All of one atom's couplings add up to: Eu −0.32 meV. The model fades them out between 7 and 14 Å, and each sum is of the faded ones, though the chief couplings are given whole.", "Cooled in UppASD, the model ends in another collinear order, 0.37 meV per spin below this order. In that state the Eu–Eu pairs at 4.12 Å that are parallel in this order have a mean cosine of −1.00, and the Eu–Eu pairs at 9.21 Å that are parallel in this order have a mean cosine of −1.00.", "In a classical Monte Carlo (UppASD) the cooled state orders at 0.85 K, against 1.6 K in mean field. Since that state isn't the collinear order that was calculated, neither of its temperatures is given as a value. Couplings from small turns may not hold so far from the calculated order, so they suggest only that turning some spins would lower it. In one direction its order has next to no stiffness, since its layers or chains are hardly coupled or since couplings cancel, and a lone layer or chain of such spins never quite orders. So the Monte Carlo's figure is only an estimate: the temperature at which the order spreads across the finite sample that was simulated, or across one of its layers. Whether and where the real crystal orders would depend on its anisotropy and on quantum fluctuations, which are left out.", "The response is on a k-mesh of 128 points, with a smearing of 0.05 eV.", "The remaining notes are on the crystal's structure and ground state.", "The magnetic order is undecided, since the lowest states are too close to rank with confidence.", "The gap depends on the order: in r²SCAN and on the same k-points, another state, with opposed spins and no net moment, has a gap that is 0.15 eV wider."]}, "run_times": {"this_property": ["r²SCAN+U single point (8 atoms, 100 k-points, spin-polarised, light settings): 20 s on 4 vCPUs (Intel Xeon).", "r²SCAN+U single point with exchange couplings (8 atoms, 128 k-points, spin-polarised): 9.7 min on 4 vCPUs (Intel Xeon).", "UppASD, classical Heisenberg Monte Carlo temperature scan with the model's ground state (1 spin and 39 couplings per cell, supercells of some thousands of spins): 2.4 min on 2 vCPUs (AMD EPYC).", "Together these used 45 vCPU-minutes."]}}